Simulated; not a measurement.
{"formula": "C8H13NO6", "space_group": "P2_1", "property": "relaxed structure and formation energy", "method": {"name": "r²SCAN+rVV10", "program": "dft", "known_error": "On molecular and organic crystals with hydrogen in our tests, none with a Hubbard U, it put 14 formation energies 0.1 eV per atom below their measured enthalpies, and made volumes 5% too small, on average. Its competing phases and elements may have used any of our builds. Put on one zero, their energies agreed within 0.13 meV per atom in nine of ten, but about one magnetic run in fifty ended in another state."}, "notes": ["The hull is built from a list of measured and predicted phases of these elements, in the same method. Most of those were relaxed by a learned potential and then loosely by DFT, which in a few left the potential's cell as it was.", "The formation energy leaves out zero-point energy, which matters with so much hydrogen.", "The cohesive energy is relative to free atoms, and not to free molecules.", "An organic compound can lie far above the hull and still keep, since its bonds change only over high barriers.", "The groups are judged by their atoms' distances, and leave out bonds to metals.", "A label such as C1 counts that element's sites, in the structure's order.", "The formation energy is relative to graphite, H₂ molecules, O₂ molecules and N₂ molecules.", "Our list of phases has no other structure of this formula, so none was compared.", "In a crystal of molecules, the gap in r²SCAN+rVV10 was typically 35 to 45% narrower than by G₀W₀ in our tests."], "structure": {"cell": {"a": 6.68, "b": 5.399, "c": 12.099, "beta": 96.12}, "sites": [["C", "2a", 0.0856, 0.0095, 0.271], ["C", "2a", 0.1484, 0.5, 0.744], ["C", "2a", 0.153, 0.7394, 0.2599], ["C", "2a", 0.1481, 0.4426, 0.955], ["C", "2a", 0.1882, 0.2228, 0.7259], ["C", "2a", 0.2197, 0.5949, 0.8622], ["C", "2a", 0.2729, 0.6783, 0.3742], ["C", "2a", 0.3258, 0.9344, 0.4186], ["H", "2a", -0.0162, 0.4434, 0.9476], ["H", "2a", 0.128, 0.3889, 0.4213], ["H", "2a", 0.1485, 0.1359, 0.2132], ["H", "2a", 0.1859, 0.6041, 0.5925], ["H", "2a", 0.1742, 0.7884, 0.865], ["H", "2a", 0.1928, 0.1922, 0.6366], ["H", "2a", 0.2003, 0.2519, 0.9528], ["H", "2a", 0.2031, 0.522, 0.0352], ["H", "2a", 0.248, 0.7118, 0.1932], ["H", "2a", 0.3258, 0.1516, 0.7716], ["H", "2a", 0.3468, 0.9404, 0.5092], ["H", "2a", 0.4059, 0.5662, 0.3629], ["H", "2a", 0.4586, 0.0086, 0.384], ["O", "2a", 0.0229, 0.0932, 0.764], ["O", "2a", 0.1515, 0.0819, 0.3825], ["O", "2a", 0.1506, 0.5602, 0.4468], ["O", "2a", 0.2377, 0.6504, 0.6688], ["O", "2a", 0.4579, 0.9263, 0.0857], ["O", "2a", 0.4738, 0.2925, 0.1583], ["N", "2a", 0.4477, 0.6061, 0.8744]], "relaxed_in": "r²SCAN+rVV10", "before_relaxation": {"source": "a measured one from the Crystallography Open Database", "space_group": "P2_1", "cell": {"a": 6.959, "b": 5.525, "c": 12.384, "beta": 97.08}, "sites": [["C", "2a", 0.077, 0, 0.2739], ["C", "2a", 0.1445, 0.4874, 0.7401], ["C", "2a", 0.1455, 0.7409, 0.2614], ["C", "2a", 0.1571, 0.4447, 0.9479], ["C", "2a", 0.1784, 0.2187, 0.7223], ["C", "2a", 0.2219, 0.5846, 0.8547], ["C", "2a", 0.271, 0.6833, 0.3709], ["C", "2a", 0.3163, 0.9331, 0.4165], ["H", "2a", 0.0184, 0.4483, 0.9429], ["H", "2a", 0.1164, 0.4357, 0.4135], ["H", "2a", 0.1247, 0.1087, 0.2205], ["H", "2a", 0.1696, 0.6262, 0.6066], ["H", "2a", 0.1749, 0.751, 0.8596], ["H", "2a", 0.1822, 0.1855, 0.6456], ["H", "2a", 0.2002, 0.28, 0.945], ["H", "2a", 0.2115, 0.5164, 0.0154], ["H", "2a", 0.2248, 0.7309, 0.2014], ["H", "2a", 0.3001, 0.1678, 0.7625], ["H", "2a", 0.3442, 0.9279, 0.4951], ["H", "2a", 0.3892, 0.5959, 0.3593], ["H", "2a", 0.4268, 0.0019, 0.3867], ["O", "2a", 0.0198, 0.0939, 0.7607], ["O", "2a", 0.1452, 0.0712, 0.3839], ["O", "2a", 0.1647, 0.5575, 0.4435], ["O", "2a", 0.2338, 0.6309, 0.6667], ["O", "2a", 0.4703, 0.9127, 0.1063], ["O", "2a", 0.4829, 0.284, 0.1562], ["N", "2a", 0.4397, 0.5946, 0.8645]]}}, "values": {"formation_energy_eV_per_atom": -0.377, "energy_above_hull_meV_per_atom": 340, "cohesive_energy_eV_per_atom": 4.45, "band_gap_eV": 2.98, "gap_is_direct": false, "least_direct_gap_eV": 3.05, "density_g_per_cm3": 1.68, "volume_Å3_per_atom": 7.75, "magnetic_order": "none", "covalent_groups_of_non_metals_per_formula_unit": {"C8H13NO6": 1}, "dimensions_of_bonding": 0, "is_polar": true, "nearest_neighbours_Å": {"H–O": 0.98, "C–H": 1.09, "O–N": 1.22, "C–O": 1.4}, "neighbours": {"C1, C3 and C7": "1 H at 1.09 to 1.10 Å, 1 O at 1.41 to 1.43 Å and 2 C at 1.51 to 1.56 Å", "C2": "1 O at 1.40 Å and 3 C (1 at 1.54, 1 at 1.55 and 1 at 1.56 Å)", "C4": "3 H at 1.09 Å and 1 C at 1.51 Å", "C5 and C8": "2 H at 1.09 to 1.10 Å (110 to 111° apart), 1 O at 1.42 to 1.44 Å and 1 C at 1.51 to 1.54 Å (O–C–C 104 to 106°)", "C6": "1 H at 1.09 Å, 2 C at 1.51 and 1.55 Å and 1 N at 1.52 Å", "H1, H3, H5, H6, H7, H8, H9, H10, H11, H12 and H13": "1 C at 1.09 to 1.10 Å", "H2": "1 O at 0.98 Å, facing 1 O at 1.73 Å (O–H···O 166°)", "H4": "1 O at 0.98 Å, facing 1 O at 1.77 Å (O–H···O 165°)", "O1 and O2": "2 C at 1.42 to 1.44 Å (107 to 108° apart)", "O3 and O4": "1 H at 0.98 Å and 1 C at 1.40 to 1.41 Å", "O5 and O6": "1 N at 1.22 to 1.23 Å", "N": "2 O at 1.22 and 1.23 Å (124° apart) and 1 C at 1.52 Å"}, "lowest_mixture_of_other_formulas": [{"formula": "H2O", "space_group": "R-3", "share_of_atoms": 0.429, "formation_energy_eV_per_atom": -1.067, "structure_is_from": "the Materials Project"}, {"formula": "(NH4)2CO3·H2O", "space_group": "Pnma", "share_of_atoms": 0.304, "formation_energy_eV_per_atom": -0.855, "structure_is_from": "OQMD"}, {"formula": "C", "share_of_atoms": 0.268}], "energy_above_that_mixture_meV_per_atom": 340}, "measured": ["Measured at 298 K: a = 6.959 Å, b = 5.525 Å, c = 12.384 Å and β = 97.08° (Zhang and Yang, Acta Crystallographica E, 2010; COD 2226550). The relaxed volume is 8.2% smaller. In the measured cell, the relaxed fractional coordinates put every atom but H within 0.27 Å of its measured place, and every H within 0.32 Å. A measured place of H is often rough, above all where it was found with X-rays, which hardly see H and put it too near the atom that it is bonded to."], "notes_on_the_results": {"notes": ["DFT reaches this structure both by itself and after a learned potential has taken the relaxation's first steps. No distortion of lower symmetry was looked for, except any that an order of spins or orbitals brings, so the crystal may be unstable against one.", "Its volume ends 8% smaller than in the measured structure from which it began. The calculation leaves out thermal and zero-point expansion.", "The strongest bonds, judged by their lengths, form separate C₈H₁₃O₆N groups, and the shortest contact between those is H–O at 1.73 Å. Between atoms other than H it is O–O at 2.70 Å.", "No moments survive from a start with parallel spins.", "The band gap is indirect, from the zone-boundary point k = (0.5, 0, −0.5) to the zone-boundary point k = (0.5, 0.5, 0). The least direct gap lies at a point near k = (0.33, 0.23, −0.42). Here k is in the reciprocal axes of the conventional cell."]}, "run_times": {"relaxation_and_ground_state": ["The learned potential PET-MAD, first guess at the structure, which DFT may not use (56 atoms): 37 s on 4 vCPUs (Intel Xeon).", "r²SCAN+rVV10 single point, 2 runs (56 atoms, 24 k-points, spin-polarised): 39 to 43 s each on 16 vCPUs (Intel Xeon).", "r²SCAN+rVV10 relaxation, 4 runs (56 atoms): from 20 s (18 k-points, 7 steps) to 24 s (24 k-points, 13 steps) on 16 vCPUs, summing to 88 s.", "r²SCAN+rVV10 single point with band energies, 2 runs (56 atoms, 24 k-points): 20 s (bands at 62 k-points) and 20 s (bands at 40 k-points) on 16 vCPUs (AMD EPYC).", "Together these used 58 vCPU-minutes."]}}